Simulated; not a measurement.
{"series": "Core levels after adsorption of compounds of Ti on Ru(0001), with a quarter layer of O in hcp hollows (2×2)", "what_changes": "the ligands", "about": "These values are gathered from the members' own records, and the series may have further members that aren't given here. A pair of members is compared in the methods that have both. The methods disagree on it if two put it in opposite orders, each by more than any stated margin, and it's otherwise too close to tell if one is within that margin. Signs are counted likewise. A percentage is null where the mean size is within the margin. Agreement between methods doesn't show that they're right.", "quantities": [{"quantity": "Ti 2p3/2 binding energy from the Fermi level, in eV", "methods_and_checks": ["Plane-wave PAW DFT in VASP 6.6.1, as the difference of total energies with and without a core hole, corrected on a surface for the hole's periodic images. Each functional takes the same structure, which r²SCAN+rVV10 in our DFT code relaxed, mostly from a learned potential's proposal. Each element's binding energies are tied to one measured line, so the functionals' agreement on their size shows little, and it's their changes between members that test them. The runs have a frozen core, and on our test molecules r²SCAN's 2p shifts of Al, Si, P and S were on average 6 to 7% larger than all-electron PySCF's, by up to 0.6 eV, and some metals' were off by as large a share or more. A small shift whose initial- and final-state parts nearly cancel can be off by a larger one. A member with unlike atoms of an element gives the sort that its note names. Unless the quantity names an element, that atom can be of another element from one member to the next, as the one that binds comes first. Outside metals each face has its own zero, its vacuum level, so a change of binding energy between faces includes that of their potentials, and spectra wouldn't show it as it stands. Members can differ in their site and coverage, and their own records have the known errors."], "members": [{"member": "TiF4", "note": "2p3/2 of Ti in TiF4, bonded to 4 F, and to O of the surface; its own record has a doubt; its sort is unchecked against measurements. The runs have no spin, and for such a Ti cases with and without spin compare poorly.", "RPBE": 456.44, "PBEsol": 456.38}, {"member": "TiCl4", "note": "2p3/2 of Ti in TiCl4, bonded to 4 Cl, and to O and Ru of the surface; its own record has a doubt; its sort is unchecked against measurements. The runs have no spin, and for such a Ti cases with and without spin compare poorly.", "RPBE": 455.34, "PBEsol": 455.28}, {"member": "TiBr4", "note": "2p3/2 of Ti in TiBr4, bonded to 4 Br, and to O and 2 Ru of the surface; its own record has a doubt; its sort is unchecked against measurements. The runs have no spin, and for such a Ti cases with and without spin compare poorly.", "RPBE": 455.2, "PBEsol": 455.18}, {"member": "TiI4", "note": "The runs have no spin, and for such a Ti cases with and without spin compare poorly.", "RPBE": 454.84, "PBEsol": 454.82}, {"member": "Ti(NMe2)4", "note": "2p3/2 of Ti in Ti(NMe2)4, bonded to 4 N, and to O of the surface; its own record has a doubt; its sort is unchecked against measurements. The runs have no spin, and for such a Ti cases with and without spin compare poorly.", "RPBE": 455.35, "PBEsol": 455.26}]}, {"quantity": "shift of the named atom's line from the free molecule's, in eV", "methods_and_checks": ["Plane-wave PAW DFT in VASP 6.6.1, as the difference of total energies with and without a core hole, corrected on a surface for the hole's periodic images. Each functional takes the same structure, which r²SCAN+rVV10 in our DFT code relaxed, mostly from a learned potential's proposal. Each element's binding energies are tied to one measured line, so the functionals' agreement on their size shows little, and it's their changes between members that test them. The runs have a frozen core, and on our test molecules r²SCAN's 2p shifts of Al, Si, P and S were on average 6 to 7% larger than all-electron PySCF's, by up to 0.6 eV, and some metals' were off by as large a share or more. A small shift whose initial- and final-state parts nearly cancel can be off by a larger one. A member with unlike atoms of an element gives the sort that its note names. Unless the quantity names an element, that atom can be of another element from one member to the next, as the one that binds comes first. Outside metals each face has its own zero, its vacuum level, so a change of binding energy between faces includes that of their potentials, and spectra wouldn't show it as it stands. Members can differ in their site and coverage, and their own records have the known errors."], "members": [{"member": "TiF4", "note": "2p3/2 of Ti in TiF4, bonded to 4 F, and to O of the surface; counted from free TiF4's Ti bonded to 4 F; its own record has a doubt; its sort is unchecked against measurements. The runs have no spin, and for such a Ti cases with and without spin compare poorly.", "RPBE": -5.46, "PBEsol": -5.26}, {"member": "TiCl4", "note": "2p3/2 of Ti in TiCl4, bonded to 4 Cl, and to O and Ru of the surface; counted from free TiCl4's Ti bonded to 4 Cl; its own record has a doubt; its sort is unchecked against measurements. The runs have no spin, and for such a Ti cases with and without spin compare poorly.", "RPBE": -4.24, "PBEsol": -3.97}, {"member": "TiBr4", "note": "2p3/2 of Ti in TiBr4, bonded to 4 Br, and to O and 2 Ru of the surface; counted from free TiBr4's Ti bonded to 4 Br; its own record has a doubt; its sort is unchecked against measurements. The runs have no spin, and for such a Ti cases with and without spin compare poorly.", "RPBE": -3.52, "PBEsol": -3.27}, {"member": "TiI4", "note": "The runs have no spin, and for such a Ti cases with and without spin compare poorly.", "RPBE": -2.91, "PBEsol": -2.69}, {"member": "Ti(NMe2)4", "note": "2p3/2 of Ti in Ti(NMe2)4, bonded to 4 N, and to O of the surface; counted from free Ti(NMe2)4's Ti bonded to 4 N; its own record has a doubt; its sort is unchecked against measurements. The runs have no spin, and for such a Ti cases with and without spin compare poorly.", "RPBE": -0.02, "PBEsol": 0.26}]}, {"quantity": "shift from the substrate's own line, of a surface atom that the species has changed, in eV", "methods_and_checks": ["Plane-wave PAW DFT in VASP 6.6.1, as the difference of total energies with and without a core hole, corrected on a surface for the hole's periodic images. Each functional takes the same structure, which r²SCAN+rVV10 in our DFT code relaxed, mostly from a learned potential's proposal. Each element's binding energies are tied to one measured line, so the functionals' agreement on their size shows little, and it's their changes between members that test them. The runs have a frozen core, and on our test molecules r²SCAN's 2p shifts of Al, Si, P and S were on average 6 to 7% larger than all-electron PySCF's, by up to 0.6 eV, and some metals' were off by as large a share or more. A small shift whose initial- and final-state parts nearly cancel can be off by a larger one. A member with unlike atoms of an element gives the sort that its note names. Unless the quantity names an element, that atom can be of another element from one member to the next, as the one that binds comes first. Outside metals each face has its own zero, its vacuum level, so a change of binding energy between faces includes that of their potentials, and spectra wouldn't show it as it stands. Members can differ in their site and coverage, and their own records have the known errors."], "members": [{"member": "TiF4", "note": "3d5/2 of surface Ru bonded to 9 Ru, and to F of the species; its sort is unchecked against measurements", "r²SCAN": -0.22, "RPBE": -0.21, "PBEsol": -0.18}, {"member": "TiCl4", "note": "3d5/2 of surface Ru bonded to 9 Ru, and to Cl of the species; its own record has a doubt; its sort is unchecked against measurements", "r²SCAN": -0.27, "RPBE": -0.24, "PBEsol": -0.22}, {"member": "TiBr4", "note": "3d5/2 of surface Ru bonded to 9 Ru, and to Br and Ti of the species; its own record has a doubt; its sort is unchecked against measurements", "r²SCAN": -0.23, "RPBE": -0.21, "PBEsol": -0.2}, {"member": "TiI4", "note": "3d5/2 of surface Ru bonded to 9 Ru, and to I of the species; its own record has a doubt; its sort is unchecked against measurements", "r²SCAN": -0.44, "RPBE": -0.4, "PBEsol": -0.38}, {"member": "Ti(NMe2)4", "note": "3d5/2 of surface Ru bonded to O and 9 Ru, and to N of the species; its sort is unchecked against measurements", "r²SCAN": 0.18, "RPBE": 0.16, "PBEsol": 0.18}], "agreement": {"all methods": {"on_each_member's_sign": {"agree": 5, "disagree": 0}, "on_each_pair's_order": {"agree": 7, "disagree": 0, "too_close_to_tell": 3}}, "RPBE against r²SCAN": {"on_each_member's_sign": {"agree": 5, "disagree": 0}, "on_each_pair's_order": {"agree": 7, "disagree": 0, "too_close_to_tell": 3}, "mean_difference": 0.016, "mean_absolute_difference_as_percent_of_the_mean_size": 9.0, "mean_absolute_difference_in_changes_between_members_as_percent_of_their_mean_size": 10.9}, "PBEsol against r²SCAN": {"on_each_member's_sign": {"agree": 5, "disagree": 0}, "on_each_pair's_order": {"agree": 7, "disagree": 0, "too_close_to_tell": 3}, "mean_difference": 0.036, "mean_absolute_difference_as_percent_of_the_mean_size": 13.4, "mean_absolute_difference_in_changes_between_members_as_percent_of_their_mean_size": 10.9}}}]}